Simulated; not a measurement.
{"formula": "LaNi2SnAs", "space_group": "P4/nmm", "property": "Bader charges", "method": {"name": "r²SCAN, with Bader's analysis of the density", "program": "our DFT code", "known_error": "In our tests on over 100 crystals, our DFT code's and VASP's mean charges of an element differed by 0.01 e in the median, and by about 0.3 e at most, in perchlorates, where our DFT code's match a calculation with all the electrons."}, "notes": ["Sites are numbered by element in the order of the structure's list, and are given only where an element's atoms differ by 0.05 e or more.", "A Bader charge is not an oxidation state: in a salt it's usually smaller, and in an alloy it also counts how the atoms share the space.", "Our own script averages the atoms' charges, and gives any maximum of the density on a bond between two like atoms of a non-metal or metalloid to those atoms.", "Electrons between the atoms, as in an electride, count as an atom's unless the density has a maximum there.", "The values leave out spin–orbit coupling."], "values": {"mean_charges_e": {"La": 1.56, "Ni": -0.36, "Sn": -0.27, "As": -0.57}, "charges_of_unlike_sites_e": {"Ni1": -0.49, "Ni2": -0.23}, "mean_basin_volumes_Å3": {"La": 21.5, "Ni": 15.1, "Sn": 23.4, "As": 19.3}}, "structure": {"origin_choice": 2, "cell": {"a": 4.41, "c": 9.713}, "sites": [["La", "2c", 0.25, 0.25, 0.2618], ["Ni", "2a", 0.75, 0.25, 0], ["Ni", "2c", 0.25, 0.25, 0.5976], ["Sn", "2c", 0.25, 0.25, 0.8681], ["As", "2b", 0.75, 0.25, 0.5]], "relaxed_in": "r²SCAN", "starting_structure": "a calculated one from the Open Quantum Materials Database"}, "ground_state": {"method": "r²SCAN", "program": "our DFT code", "energy_above_hull_meV_per_atom": 125, "magnetic_order": "none"}, "run_times": {"this_property": ["Our DFT code, r²SCAN single point with Bader charges (10 atoms, 486 k-points): 61 s on 4 vCPUs (Intel Xeon)."]}}